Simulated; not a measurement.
{"formula": "CuIn2PS2", "space_group": "I-4m2", "property": "point defect", "of": {"defect": "Mg on Cu's site"}, "method": {"name": "HSE06 supercell at one k-point, with the atoms held where r²SCAN left them after a search in PBEsol, and corrected for its size", "program": "VASP 6.6.1, with our DFT code for the band gap and the permittivities, and pydefect 0.10.1 for the correction", "known_error": "Twenty donors' levels were 0.13 eV from measured ones on average, but the eight deeper than 0.1 eV were 0.3 off and the worst 1.2."}, "notes": ["A shallow level's depth isn't the hybrid's own, since the model takes its mass and permittivity from the study in r²SCAN.", "The remaining notes are on the crystal's structure and ground state.", "r²SCAN puts Cu's and Ag's filled d levels too high, so such a compound's gap is typically 0.6 to 1.1 eV too narrow, and can close."], "caution": "Some of these results are doubtful; see the notes after them.", "structure": {"cell": {"a": 4.039, "c": 16.707}, "sites": [["Cu", "2a", 0, 0, 0], ["In", "4e", 0, 0, 0.3409], ["P", "2c", 0, 0.5, 0.25], ["S", "4f", 0, 0.5, 0.5699]], "relaxed_in": "r²SCAN", "starting_structure": "a calculated one, made by putting other elements into a structure from the Materials Project or the Crystallography Open Database and relaxing it with the learned potential PET-OMat"}, "values": {"host_band_gap_eV": 0.98, "stable_charges": [1, 0], "transition_levels": [{"charges": "+1/0", "above_valence_band_eV": 0.97, "below_conduction_band_eV": 0.01, "kind": "shallow donor"}]}, "ground_state": {"method": "r²SCAN", "program": "our DFT code", "energy_above_hull_meV_per_atom": 16, "magnetic_order": "none"}, "notes_on_the_results": {"notes": ["Charges from +1 to −1 were calculated, in a supercell of 54 atoms whose images lie 12.0 Å apart. There, at one mean-value k-point, away from Γ, VASP relaxed seven defect structures with PBEsol, and then, with r²SCAN, the best at each charge that the defect held. A relaxation stops, often at its first step in the second functional, once it is predicted to gain under 4 meV more in the first or 8 meV in the second, and that gain is counted. One that runs out of steps may have up to 50 meV left. The size correction (after Kumagai and Oba) uses a static permittivity of 11.1 to 11.8 by axis, from our DFT code's perturbation theory with r²SCAN. That functional gives this crystal a direct gap of only 0.22 eV, so the permittivity is a rough one, from a coarse k-mesh that avoids the points of high symmetry.", "VASP then ran HSE06 on two of the defect's structures and on the perfect cell, with the atoms held. Those are the states that were stable in r²SCAN or might become so, and the hybrid hasn't tested any other charge. The valence-band top is the perfect cell's highest level, moved by r²SCAN's step from its k-point to the true top, and the gap of 1.0 eV is HSE06's by our DFT code.", "As the Fermi level rises through the gap, the defect's charge goes from +1 to 0. (+1/0) is shallow: no deeper state of its electron was found, and a hydrogen-like model with a calculated band mass of 0.11 free-electron masses binds it by roughly 0.011 eV. No negative state was found to be stable in the gap.", "Counting from the valence-band top, the study from r²SCAN's energies, in the same gap, has (+1/0) shallow, about 0.011 eV from the conduction-band bottom by a hydrogen-like model.", "At a charge of +1, it has 4 S at 2.45 Å, where Cu had 4 S at 2.33 Å.", "In HSE06 some of the charge is in a band at a charge of 0, so that state is left out.", "At a charge of −1 the extra electrons spread widely from each of the search's usual starting structures that settled in PBEsol, whose conduction band lies too low. So two distorted starting structures were relaxed again at a k-point where that band lies 0.77 eV higher. None gave a settled structure with those electrons localised in the gap. A DX centre isn't ruled out.", "These further numbers aren't settled. A state at a charge of 0 isn't counted, since some of the charge is in a band. If it is counted, then by HSE06's own states, at +1 and 0, (+1/0) lies 0.77 eV inside the conduction band. The energy of so spread an electron depends on the cell. At its one k-point, the perfect crystal's lowest empty level lies 1.03 eV above the conduction-band bottom, and the electron gains up to 0.11 eV by exchange with itself.", "With so narrow a gap in r²SCAN the bands are far from parabolic, so the band mass is rough, and so is a shallow level's depth. Only the nearest neighbours are listed, so longer bonds may be left out."]}, "run_times": {"this_property": ["Our DFT code, r²SCAN single point (6 atoms, 64 k-points): 7 s on 4 vCPUs (AMD EPYC).", "Our DFT code, HSE06 single point with band energies, 2 runs (6 atoms, 147 k-points): 39 s (bands at 1 k-point) and 53 s (bands at 3 k-points) on 16 vCPUs (AMD EPYC).", "Our DFT code, HSE06 single point (6 atoms, 147 k-points): 48 s on 16 vCPUs (Intel Xeon).", "Our DFT code, r²SCAN single point with band energies (6 atoms, 147 k-points, bands at 4 k-points): 7 s on 4 vCPUs (AMD EPYC).", "Our DFT code, r²SCAN DFPT permittivity and Born charges with their ground state (6 atoms, 64 k-points): 2.6 min on 4 vCPUs (AMD EPYC).", "Our DFT code, r²SCAN DFPT Γ-point phonons with their ground state (6 atoms, 64 k-points): 11 min on 4 vCPUs (AMD EPYC).", "pydefect, finite-size charge corrections, 7 runs: 2 to 3 s each on 4 vCPUs, summing to 17 s.", "Its runs, timed or not, include those on the perfect crystal, and the semilocal search for the defect's structures."]}}